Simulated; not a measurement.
{"formula": "MgNiIr2", "space_group": "C2/m", "property": "orbital make-up of the electronic states", "method": {"name": "r²SCAN, with Löwdin's projections of the states", "program": "our DFT code", "known_error": "In our tests on 61 crystals, our DFT code and VASP agreed within 0.05 eV on a centre and 1 point on a share nine times in ten, but another choice of orbitals often changes a share by 10 to 60% of itself, and typically moves a centre by 0.1 eV, or by 0.3 for an early metal's d and 0.7 for a metal's p."}, "notes": ["Our DFT code projects the states on free atoms' orbitals, made orthogonal by Löwdin's method, and our own script averages over energy, so counts and shares are approximate.", "A shell's centre is the mean energy of the middle 80% of its filled states, over all its element's atoms, and its marks are the means around their 10% and 90% points. Its count includes its share of the bonds, so a formally empty shell has one too.", "Energies are from the Fermi level, and states are counted down to −12 eV. A shell may have gaps between its marks, so its centre is a mean and needn't be a level. Weight in a distant band can pull a mark far out, and the centre too.", "Densities of states are of both spins, and are converged to about 5%, except beside narrow peaks and in dips. Those at the Fermi level are averaged over about 0.1 eV, so beside a steep edge they take in its tail.", "The rest of the states lies in shells that aren't named, such as most elements' outer s, or in no orbital, as between the atoms. Most metals' empty p shells aren't projected on, so their neighbours' counts and shares take in part of that weight.", "These states are calculated without spin–orbit coupling, which would split Ir 5d.", "The remaining notes are on the crystal's structure and ground state.", "r²SCAN can give a metal moments that are too large, or that the real one lacks, and can choose the wrong order."], "caution": "The crystal's structure or ground state is in some doubt; see the notes after the results.", "values": {"filled_shells": {"Ni 3d": {"electrons_per_atom": 8.8, "centre_eV": -1.99, "lower_mark_eV": -4.0, "upper_mark_eV": -0.6}, "Ir 5d": {"electrons_per_atom": 8.1, "centre_eV": -3.18, "lower_mark_eV": -5.6, "upper_mark_eV": -0.6}}, "states_at_the_fermi_level_per_eV_per_atom": 0.84, "mean_states_per_eV_per_atom_in_ranges_from_the_fermi_level": {"−1.5 to 0 eV": 1.24, "−0.3 to 0 eV": 0.97, "0 to 0.3 eV": 0.7, "0 to 1.5 eV": 0.54}, "shares_at_the_fermi_level_percent": {"Ir 5d": 60, "Ni 3d": 29, "the rest": 10}, "states_at_the_fermi_level_per_eV_per_atom_of_its_element": {"Ni 3d": 0.99, "Ir 5d": 1.02}}, "structure": {"cell": {"a": 8.751, "b": 2.731, "c": 4.709, "beta": 100.98}, "sites": [["Mg", "2a", 0, 0, 0], ["Ni", "2d", 0, 0.5, 0.5], ["Ir", "4i", 0.2424, 0, 0.7354]], "relaxed_in": "r²SCAN", "starting_structure": "a calculated one from the Alexandria database"}, "ground_state": {"method": "r²SCAN", "program": "our DFT code", "energy_above_hull_meV_per_atom": 108, "magnetic_order": "ferromagnetic", "kind_of_order_is_decided_in_this_method": false}, "notes_on_the_results": {"notes": ["Within 1.5 eV of the Fermi level the density of states, per eV and atom and averaged over about 0.1 eV, is highest (1.64) at the lower end of that range. Within 1.5 eV of the Fermi level it is lowest (0.39) at +1.15 eV.", "The remaining notes are on the crystal's structure and ground state.", "The magnetic order is undecided, since the lowest states are too close to rank with confidence."]}, "run_times": {"this_property": ["Our DFT code, r²SCAN single point with density of states (4 atoms, 1,568 k-points, 8,750-point k-mesh for the density of states, spin-polarised): 53 s on 16 vCPUs (AMD EPYC)."]}}